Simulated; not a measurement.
{"formula": "KLiZrS3", "space_group": "P2_1/m", "property": "effective masses", "method": {"name": "r²SCAN without spin–orbit coupling or phonons, as the bare bands' conductivity masses, averaged over each edge's carriers at 300 K", "program": "The DFT code and BoltzTraP2 26.3.1", "known_error": "In our tests against HSE06 with spin–orbit coupling, r²SCAN's mean masses were 8% off for the electrons of 12 semiconductors and 13% off for the holes of nine, which were mostly too light."}, "notes": ["A carrier's mass is the harmonic mean over directions.", "The distance to the next band is the least at one k-point, among the states within 0.1 eV of the edge.", "Values are capped at 50 mₑ. A heavier mass is only rough, and the interpolation's noise can make it far too light.", "Coordinates of k are in the reciprocal axes of the conventional cell.", "The remaining notes are on the crystal's structure and ground state.", "The gap in r²SCAN is typically 20 to 30% too narrow, by our tests."], "structure": {"cell": {"a": 8.537, "b": 3.831, "c": 8.991, "beta": 108.4}, "sites": [["K", "2e", 0.2138, 0.25, 0.2539], ["Li", "2e", 0.0766, 0.25, 0.5992], ["Zr", "2e", 0.6775, 0.25, 0.1584], ["S", "2e", 0.1329, 0.25, 0.8728], ["S", "2e", 0.5348, 0.25, 0.8482], ["S", "2e", 0.7853, 0.25, 0.4483]], "relaxed_in": "r²SCAN", "starting_structure": "a calculated one from the Alexandria database"}, "values": {"electron_mass_mₑ": 1.1, "electron_masses_by_direction_mₑ": {"along b": 0.42, "along a": 2.7, "normal to the ab plane": "over 50"}, "electron_density_of_states_mass_mₑ": 2.5, "effective_density_of_conduction_states_at_300_K_per_cm3": 1e+20, "conduction_bottom_at": "zone-boundary point k = (0, 0, 0.5)", "distance_to_the_next_conduction_band_eV": 0.25, "hole_mass_mₑ": 1.2, "hole_masses_by_direction_mₑ": {"along [101]": 0.52, "along b": 1.5, "at 3° from [10−1]": "over 50"}, "hole_density_of_states_mass_mₑ": 4.2, "effective_density_of_valence_states_at_300_K_per_cm3": 2.2e+20, "valence_top_at": "near k = (0.5, 0.09, −0.5)", "distance_to_the_next_valence_band_eV": 0.0}, "ground_state": {"method": "r²SCAN", "program": "dft", "energy_above_hull_meV_per_atom": 11, "magnetic_order": "none"}, "notes_on_the_results": {"notes": ["Electrons, whose edge lies at the zone-boundary point k = (0, 0, 0.5): 0.42 mₑ along b, 2.68 along a and 150 normal to the ab plane, with a harmonic mean of 1.08. Their density-of-states mass, with all bands and valleys, is 2.52 mₑ. At the edge's own wavevector, the next band lies 0.31 eV higher. Among the states within 0.1 eV of the edge, that vertical distance falls to about 0.25 eV.", "Holes, whose edge lies at a point near k = (0.5, 0.09, −0.5): 0.52 mₑ along [101], 1.51 along b and 59 at 3° from [10−1], with a harmonic mean of 1.16. Their density-of-states mass, with all bands and valleys, is 4.25 mₑ. At the edge's own wavevector, the next band lies 0.27 eV lower. Among the states within 0.1 eV of the edge, that vertical distance falls to zero."]}, "run_times": {"this_property": ["r²SCAN single point with band energies, 6 runs (12 atoms, 36 k-points): from 3 s (bands at 59 k-points) to 15 s (bands at 320 k-points) on 16 vCPUs, summing to 66 s.", "r²SCAN single point with band energies (12 atoms, 36 k-points, bands at 1 k-point): 10 s on 4 vCPUs (Intel Xeon).", "BoltzTraP2, band interpolation and Boltzmann transport (12 atoms, 7 bands, 740 irreducible k-points): 30 s on 4 vCPUs (AMD EPYC).", "Together these used 20 vCPU-minutes."]}}